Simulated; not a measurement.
{"formula": "La2ZnAl", "space_group": "P4/mmm", "property": "orbital make-up of the electronic states", "method": {"name": "r²SCAN, with Löwdin's projections of the states", "program": "our DFT code", "known_error": "In our tests on 61 crystals, our DFT code and VASP agreed within 0.05 eV on a centre and 1 point on a share nine times in ten, but another choice of orbitals often changes a share by 10 to 60% of itself, and typically moves a centre by 0.1 eV, or by 0.3 for an early metal's d and 0.7 for a metal's p."}, "notes": ["Our DFT code projects the states on free atoms' orbitals, made orthogonal by Löwdin's method, and our own script averages over energy, so counts and shares are approximate.", "A shell's centre is the mean energy of the middle 80% of its filled states, over all its element's atoms, and its marks are the means around their 10% and 90% points. Its count includes its share of the bonds, so a formally empty shell has one too.", "In our tests against measurement (in arXiv:1505.05245 and arXiv:2007.11150), r²SCAN put the d states of Zn and Cd 1.6 to 3.2 eV too high.", "Energies are from the Fermi level, and states are counted down to −12 eV, or −17 for La 5d, Zn 3d and Al 3p. A shell may have gaps between its marks, so its centre is a mean and needn't be a level. Weight in a distant band can pull a mark far out, and the centre too.", "Densities of states are of both spins, and are converged to about 5%, except beside narrow peaks and in dips. Those at the Fermi level are averaged over about 0.1 eV, so beside a steep edge they take in its tail.", "The rest of the states lies in shells that aren't named, such as most elements' outer s, or in no orbital, as between the atoms. Most metals' empty p shells aren't projected on, so their neighbours' counts and shares take in part of that weight.", "The d shell of La is wide enough to take in part of the neighbours' states, so its weight in the filled states and at the Fermi level can be too high.", "The f shell of La is empty in the free atom, so its count is mixed in from other states, and its weight in the filled states and at the Fermi level depends much on the projection."], "structure": {"cell": {"a": 3.742, "c": 7.75}, "sites": [["La", "2g", 0, 0, 0.2466], ["Zn", "1c", 0.5, 0.5, 0], ["Al", "1d", 0.5, 0.5, 0.5]], "relaxed_in": "r²SCAN", "starting_structure": "a calculated one from the Materials Project"}, "values": {"filled_shells": {"La 5d": {"electrons_per_atom": 2.5, "centre_eV": -1.7, "lower_mark_eV": -4.5, "upper_mark_eV": -0.3}, "La 4f": {"electrons_per_atom": 0.2, "centre_eV": -0.91, "lower_mark_eV": -3.3, "upper_mark_eV": -0.1}, "Zn 3d": {"electrons_per_atom": 9.9, "centre_eV": -7.22, "lower_mark_eV": -7.3, "upper_mark_eV": -7.2}, "Al 3p": {"electrons_per_atom": 2.0, "centre_eV": -1.37, "lower_mark_eV": -3.3, "upper_mark_eV": -0.3}}, "states_at_the_fermi_level_per_eV_per_atom": 0.96, "mean_states_per_eV_per_atom_in_ranges_from_the_fermi_level": {"−1.5 to 0 eV": 0.83, "−0.3 to 0 eV": 0.8, "0 to 0.3 eV": 0.85, "0 to 1.5 eV": 1.05}, "shares_at_the_fermi_level_percent": {"La 5d": 60, "Al 3p": 16, "La 4f": 8, "the rest": 15}, "states_at_the_fermi_level_per_eV_per_atom_of_its_element": {"La 5d": 1.16, "La 4f": 0.15, "Zn 3d": 0.018, "Al 3p": 0.63}}, "ground_state": {"method": "r²SCAN", "program": "our DFT code", "energy_above_hull_meV_per_atom": 43, "magnetic_order": "none"}, "notes_on_the_results": {"notes": ["Within 1.5 eV of the Fermi level the density of states, per eV and atom and averaged over about 0.1 eV, is highest (1.92) at +1.10 eV. Within 1.5 eV of the Fermi level it is lowest (0.19) at +0.50 eV."]}, "run_times": {"this_property": ["Our DFT code, r²SCAN single point with density of states (4 atoms, 500 k-points, 2,916-point k-mesh for the density of states): 26 s on 4 vCPUs (AMD EPYC)."]}}